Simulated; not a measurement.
{"formula": "Au6Zn2Ga", "space_group": "C2/m", "property": "Mössbauer parameters", "of": {"nucleus": "197Au"}, "method": {"name": "r²SCAN", "program": "dft", "known_error": "Those of linear gold(I) were 11 to 38% too small, and those of square-planar gold(III) up to 1.9 mm/s off, most of all where the measured one is near zero."}, "notes": ["Spin–orbit coupling is left out, which can move the gradients at and beside Au. In our tests it moved some heavy elements' by next to nothing, and Bi's in Bi₂Se₃ by over half.", "Where the asymmetry is near 1, the signs and Vzz's axis say little."], "caution": "Some of these results are doubtful; see the notes after them.", "values": {"sites": {"Au1": {"isomer_shift_mm_per_s": null, "quadrupole_splitting_mm_per_s": 0.33, "Vzz_1e21_V_per_m2": 2.73, "asymmetry": 1.0}, "Au2": {"isomer_shift_mm_per_s": null, "quadrupole_splitting_mm_per_s": -0.65, "Vzz_1e21_V_per_m2": -6.16, "asymmetry": 0.05, "Vzz_axis": "towards a neighbouring Au"}, "Au3": {"isomer_shift_mm_per_s": null, "quadrupole_splitting_mm_per_s": 1.08, "Vzz_1e21_V_per_m2": 9.86, "asymmetry": 0.47, "Vzz_axis": "at 51° to its shortest bond (to Ga)"}}}, "structure": {"cell": {"a": 9.109, "b": 4.06, "c": 8.364, "beta": 103.41}, "sites": [["Au", "4i", 0.0174, 0, 0.3157], ["Au", "4i", 0.3396, 0, 0.4363], ["Au", "4i", 0.3495, 0, 0.0851], ["Zn", "4i", 0.3013, 0, 0.7529], ["Ga", "2a", 0, 0, 0]], "relaxed_in": "r²SCAN", "starting_structure": "a calculated one from the Alexandria database"}, "ground_state": {"method": "r²SCAN", "program": "dft", "energy_above_hull_meV_per_atom": 46, "magnetic_order": "none"}, "notes_on_the_results": {"notes": ["The parameters are for atoms at rest. Velocities are for the γ ray of 77.3 keV. The splitting has the sign of eQVzz, for the ground level's tabulated quadrupole moment Q of +547 mb (Stone, IAEA, INDC(NDS)-0833, 2021). A site's number counts its element's sites in the structure's order.", "At Au1 the isomer shift comes out as +1.01 mm/s.", "At Au1, a coarser mesh of k-points changes the quadrupole splitting by 0.02 mm/s.", "At Au1 the asymmetry is so near 1 that the quadrupole splitting and Vzz have no sign.", "At Au2 the isomer shift comes out as +0.33 mm/s.", "At Au3 the isomer shift comes out as +1.58 mm/s.", "By Löwdin's projections in the DFT code, Au1's d orbitals hold 9.74 electrons, and dxy + dx²−y² − (dxz + dyz)/2 − dz² is +0.03, with z along the axis of Vzz; Au2's d orbitals hold 9.78 electrons, and dxy + dx²−y² − (dxz + dyz)/2 − dz² is 0.00, with z along the axis of Vzz; Au3's d orbitals hold 9.70 electrons, and dxy + dx²−y² − (dxz + dyz)/2 − dz² is 0.00, with z along the axis of Vzz. These counts move charge from anions to cations, so they compare only between sites with like neighbours, and to about 0.03 electron. A positive imbalance makes Vzz more positive, but uneven p orbitals, which aren't counted, often outweigh it.", "The isomer shift is against a source in Pt, from the density at the nucleus by a straight line that is fitted to the measured shifts of 12 sites. It misses those by nearly a fifth of their range, so the shift isn't given as a value.", "The remaining notes are on the crystal's structure and ground state.", "Another structure of this formula, one from Alexandria in space group C2/c, lies 13 meV per atom below the crystal."]}, "run_times": {"this_property": ["r²SCAN single point with electric field gradients (9 atoms, 2,700 k-points): 45 s on 16 vCPUs (Intel Xeon).", "r²SCAN single point with electric field gradients on a coarser k-mesh as a check (9 atoms, 1,296 k-points): 75 s on 4 vCPUs (Intel Xeon).", "r²SCAN single point (9 atoms, 576 k-points): 27 s on 16 vCPUs (Intel Xeon).", "Together these used 24 vCPU-minutes."]}}